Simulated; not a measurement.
{"formula": "Ba3Zn2In4", "space_group": "C2/m", "property": "orbital make-up of the electronic states", "method": {"name": "r²SCAN, with Löwdin's projections of the states", "program": "our DFT code", "known_error": "In our tests on 61 crystals, our DFT code and VASP agreed within 0.05 eV on a centre and 1 point on a share nine times in ten, but another choice of orbitals often changes a share by 10 to 60% of itself, and typically moves a centre by 0.1 eV, or by 0.3 for an early metal's d and 0.7 for a metal's p."}, "notes": ["Our DFT code projects the states on free atoms' orbitals, made orthogonal by Löwdin's method, and our own script averages over energy, so counts and shares are approximate.", "A shell's centre is the mean energy of the middle 80% of its filled states, over all its element's atoms, and its marks are the means around their 10% and 90% points. Its count includes its share of the bonds, so a formally empty shell has one too.", "In our tests against measurement (in arXiv:1505.05245 and arXiv:2007.11150), r²SCAN put the d states of Zn and Cd 1.6 to 3.2 eV too high.", "Energies are from the Fermi level, and states are counted down to −17 eV. A shell may have gaps between its marks, so its centre is a mean and needn't be a level. Weight in a distant band can pull a mark far out, and the centre too.", "Densities of states are of both spins, and are converged to about 5%, except beside narrow peaks and in dips. Those at the Fermi level are averaged over about 0.1 eV, so beside a steep edge they take in its tail.", "The rest of the states lies in shells that aren't named, such as most elements' outer s, or in no orbital, as between the atoms. Most metals' empty p shells aren't projected on, so their neighbours' counts and shares take in part of that weight.", "The empty d shell of Ba is projected on for the shares, and not for the counts.", "The d shell of Ba is wide enough to take in part of the neighbours' states, so its weight at the Fermi level can be too high.", "These states are calculated without spin–orbit coupling, which would split Ba 5p and In 5p."], "structure": {"cell": {"a": 12.146, "b": 5.04, "c": 9.83, "beta": 110.47}, "sites": [["Ba", "2a", 0, 0, 0], ["Ba", "4i", 0.3204, 0, 0.3511], ["Zn", "4i", 0.4071, 0, 0.7328], ["In", "4i", 0.0193, 0, 0.354], ["In", "4i", 0.2565, 0, 0.9139]], "relaxed_in": "r²SCAN", "starting_structure": "a calculated one from the Alexandria database"}, "values": {"filled_shells": {"Ba 5p": {"electrons_per_atom": 6.0, "centre_eV": -13.99, "lower_mark_eV": -14.3, "upper_mark_eV": -13.6}, "Zn 3d": {"electrons_per_atom": 10.0, "centre_eV": -7.46, "lower_mark_eV": -7.5, "upper_mark_eV": -7.4}, "In 5s": {"electrons_per_atom": 1.4, "centre_eV": -5.34, "lower_mark_eV": -7.1, "upper_mark_eV": -2.6}, "In 5p": {"electrons_per_atom": 2.8, "centre_eV": -1.81, "lower_mark_eV": -6.4, "upper_mark_eV": -0.5}}, "states_at_the_fermi_level_per_eV_per_atom": 0.2, "mean_states_per_eV_per_atom_in_ranges_from_the_fermi_level": {"−1.5 to 0 eV": 0.64, "−0.3 to 0 eV": 0.17, "0 to 0.3 eV": 0.35, "0 to 1.5 eV": 0.58}, "shares_at_the_fermi_level_percent": {"Ba 5d": 39, "In 5p": 36, "In 5s": 5, "the rest": 19}, "states_at_the_fermi_level_per_eV_per_atom_of_its_element": {"Ba 5d": 0.23, "Zn 3d": 0.002, "In 5s": 0.023, "In 5p": 0.16}}, "ground_state": {"method": "r²SCAN", "program": "our DFT code", "energy_above_hull_meV_per_atom": 41, "magnetic_order": "none"}, "notes_on_the_results": {"notes": ["Within 1.5 eV of the Fermi level the density of states, per eV and atom and averaged over about 0.1 eV, is highest (1.07) at −0.80 eV. It stays above half of that from −1.48 to −0.48 eV. Within 1.5 eV of the Fermi level it is lowest (0.17) at −0.10 eV."]}, "run_times": {"this_property": ["Our DFT code, r²SCAN single point with density of states, 2 runs (9 atoms, 256 k-points, 1,372-point k-mesh for the density of states): 48 s each on 16 vCPUs (AMD EPYC).", "Of these, the runs added for the analysis of the shells (methods run: r²SCAN) used 13 vCPU-minutes.", "Of these, the runs added for the analysis of the Fermi level (methods run: r²SCAN) used 13 vCPU-minutes.", "A calculation may also rest on runs that weren't added for it."]}}